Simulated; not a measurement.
{"formula": "LaPtSn", "space_group": "Pnma", "property": "surface energy and work function", "of": {"face": "(1 0 0)", "termination": "La, with Sn at 1.22 Å beneath it as cut"}, "method": {"name": "r²SCAN on a slab", "program": "dft", "known_error": "In our r²SCAN tests, work functions were 0.2 eV too low on average and up to 0.7 (37 faces of 16 crystals), and five elements' mean surface energies within 21% of measurement; compounds' are untested."}, "notes": ["The surface stress is rough: in our test on one face of a metal, it went from 0.8 to 1.9 N/m with the mesh and the thickness.", "The cut breaks 15.8 La–Pt (3.42 to 3.63 Å), 15.8 La–Sn (3.29 to 3.44 Å), 10.5 La–La (3.91 to 3.95 Å) and 5.3 Pt–Sn (2.92 Å) bonds per nm², for the two new faces together.", "The slab is bare and stoichiometric. A learned potential (PET-OMat) chose its cut and starting positions, from which r²SCAN relaxed it. A reconstruction may have been missed, and no other thickness was tried.", "The values leave out spin–orbit coupling.", "The remaining notes are on the crystal's structure and ground state.", "A real form can lie above another if it is made at high pressure or temperature. DFT can also misrank two forms, as r²SCAN puts rutile above anatase, and hcp Co above bcc."], "structure": {"cell": {"a": 7.624, "b": 4.694, "c": 8.106}, "sites": [["La", "4c", 0.0154, 0.25, 0.1954], ["Pt", "4c", 0.2921, 0.25, 0.9092], ["Sn", "4c", 0.1749, 0.25, 0.5835]], "relaxed_in": "r²SCAN", "starting_structure": "a calculated one from the Materials Project", "slab": {"atoms": 24, "thickness_A": 15.2, "surface_cell": {"a": 4.69, "b": 8.11, "gamma": 90.0}}}, "values": {"surface_energy_J_per_m2": 1.05, "work_function_eV": 2.41, "tensile_surface_stress_averaged_over_directions_N_per_m": 1.2, "outer_atoms_move_out_from_slab_middle_A": {"La": -0.34}}, "ground_state": {"method": "r²SCAN", "program": "dft", "energy_above_hull_meV_per_atom": 14, "magnetic_order": "none"}, "notes_on_the_results": {"notes": ["The remaining notes are on the crystal's structure and ground state.", "The crystal lies 14 meV per atom above another structure of this formula, one from the Materials Project in space group P-62m."]}, "run_times": {"this_property": ["The learned potential PET-OMat, first guess at the structure, which DFT may not use (12 atoms): 7 s on 4 vCPUs (AMD EPYC).", "The learned potential PET-OMat, screening and relaxations of candidate slabs, 3 runs (at most 112 atoms): from 57 s (1 face) to 4.2 min (13 faces) on 16 vCPUs (AMD EPYC), summing to 6.2 min.", "r²SCAN relaxation in a fixed cell, 4 runs (24 atoms, cell with vacuum): from 41 s (40 k-points, 5 steps) to 74 s (40 k-points, 9 steps) on 16 vCPUs (AMD EPYC), summing to 3.5 min.", "r²SCAN single point, 7 runs: from 24 s (12 atoms, 756 k-points) to 50 s (24 atoms, 96 k-points, cell with vacuum) on 16 vCPUs (AMD EPYC), summing to 4.2 min.", "Together these used 3.7 vCPU-hours.", "These runs were for 4 cuts of its faces together."]}}